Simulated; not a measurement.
{"material": "Tl(0001) on Ta₂C(0001) (anti-CdI₂ structure)", "family": "metal films on conducting carbides and nitrides", "design": {"metal": "Tl(0001)", "substrate": "Ta2C(0001)"}, "interface": "Tl(0001) on Ta₂C(0001) (anti-CdI₂ structure)", "metal_structure": "hcp", "model": "A clean film on a clean face, at 0 K. It is strained to a common cell with at least six of its atoms to a layer, and never to a smaller one or a multiple of that, even where the two lattices match, so it usually meets the face at many different sites. The work of adhesion is the work to part them, or twice the metal's surface energy if that is less. The contact angle follows from it by the Young–Dupré equation.", "method": "r²SCAN+rVV10 with PAW at 450 eV, in the DFT code. The learned potential PET-MAD searched for the face's reconstruction and the film's placing, and DFT relaxed the lowest that it found, with the ceramic's lower half held and the film's outer layers rigid. There is no dipole correction. Each material's crystal and surface energy, and an insulator's band edges, were calculated once beforehand, and aren't among this design's timed runs.", "check_against_measurements": {"summary": "The work of adhesion was compared with published wetting, mostly read at second hand (Samsonov 1980, Xiao 1996, Nicholas 1998, Frage 2002, and others). Nearly all is of liquid drops, whose works were divided by 0.78, the median ratio of the liquids' measured tensions to the calculated surface energies. Only six pairs on these crystals were scored, too few for a verdict. Changes between Ag, Cu, Co and Ni on TiN were 0.89 J/m² off, against 1.68 for predicting none. The one change of substrate was 2.7 J/m² off, against a single doubtful angle for Co on ZrN, so the least change is supported only for a change of metal. On TiN and TiC, Ag, Cu, Co and Sn came out 0.5 to 1.2 J/m² too high. Pairs that reacted in the laboratory or were disputed were left out, though some are allowed here, such as Co on TiC. The angle was not scored, and the height is unchecked. Those six are all on the rock salt structure. Two that were found later, Cu on Mo₂C and Ag on Ti₂SnC, were missed by 0.1 and 0.2 J/m². The second was calculated to wet fully, so its value is just twice silver's surface energy. The other structures are unchecked, as are films of Sb, Bi and compounds.", "properties": {"work of adhesion": {"bar": "missed, with an error in a change of 1.30 J/m² where at most 0.45 was allowed, on 4 independent changes where 8 were needed", "least_change_taken_as_resolved": "1.5 J/m²"}}}, "work_of_adhesion_J_per_m2": 0.94, "work_to_part_J_per_m2": 2.21, "work_to_part_before_sides_relax_J_per_m2": 2.44, "work_to_part_by_PET_MAD_J_per_m2": 1.91, "given_back_as_sides_relax_J_per_m2": {"film": 0.22, "ceramic": 0.01}, "contact_angle_degrees": 0, "metal_surface_energy_J_per_m2": 0.47, "ceramic_surface_energy_mean_of_both_faces_J_per_m2": 3.41, "first_layer_above_highest_ceramic_atom_angstrom": 2.52, "first_layer_to_nearest_ceramic_atom": {"Tl–Ta": {"least_angstrom": 2.8, "mean_angstrom": 2.91, "film_atoms": 7, "film_atoms_near_the_least": 7, "near_means_within_angstrom": 0.35}, "Tl–C": {"least_angstrom": 3.8, "mean_angstrom": 3.92, "film_atoms": 7, "film_atoms_near_the_least": 7, "near_means_within_angstrom": 0.35}}, "in_the_top_angstrom_of_a_cell_of_the_bare_face": "1 Ta", "area_angstrom2": 75.0, "film_principal_strains": [0.0084, 0.0084], "angle_as_laid_between_film_shortest_in_plane_bond_and_face_shortest_repeat_degrees": 19.1, "k_mesh": [3, 3, 1], "crystals": ["Ta₂C is indexed in P-3m1, with a = 3.103 Å, c = 4.933 Å, as DFT relaxed it. It started from the Crystallography Open Database's entry 8101059, which PET-MAD relaxed first."], "structure_relaxed_by_PET_MAD": {"cell_angstrom": [[-4.654, 8.061, 0.0], [-9.308, 0.0, 0.0], [0.0, 0.0, 29.399]], "elements": ["Ta", "Ta", "Ta", "Ta", "Ta", "Ta", "Ta", "Ta", "Ta", "C", "C", "C", "C", "C", "C", "C", "C", "C", "Ta", "Ta", "Ta", "Ta", "Ta", "Ta", "Ta", "Ta", "Ta", "Ta", "Ta", "Ta", "Ta", "Ta", "Ta", "Ta", "Ta", "Ta", "C", "C", "C", "C", "C", "C", "C", "C", "C", "Ta", "Ta", "Ta", "Ta", "Ta", "Ta", "Ta", "Ta", "Ta", "Tl", "Tl", "Tl", "Tl", "Tl", "Tl", "Tl", "Tl", "Tl", "Tl", "Tl", "Tl", "Tl", "Tl", "Tl", "Tl", "Tl", "Tl", "Tl", "Tl", "Tl", "Tl", "Tl", "Tl", "Tl", "Tl", "Tl", "Tl"], "positions_angstrom": [[-1.55, 0.895, 5.5], [-4.653, 0.895, 5.5], [-7.756, 0.895, 5.5], [-3.101, 3.582, 5.5], [-6.204, 3.582, 5.5], [-9.307, 3.582, 5.5], [-4.653, 6.269, 5.5], [-7.756, 6.269, 5.5], [-10.858, 6.269, 5.5], [-13.962, 8.061, 6.71], [-7.756, 8.061, 6.71], [-10.859, 8.061, 6.71], [-10.859, 2.687, 6.71], [-4.654, 2.687, 6.71], [-7.756, 2.687, 6.71], [-12.411, 5.374, 6.71], [-6.205, 5.374, 6.71], [-9.308, 5.374, 6.71], [-3.103, 1.791, 7.956], [-6.206, 1.791, 7.956], [-9.308, 1.791, 7.956], [-4.654, 4.478, 7.956], [-7.757, 4.478, 7.956], [-10.86, 4.478, 7.956], [-6.206, 7.166, 7.956], [-9.308, 7.166, 7.956], [-12.411, 7.166, 7.956], [-1.541, 0.898, 10.401], [-4.65, 0.895, 10.408], [-7.745, 0.898, 10.398], [-3.099, 3.574, 10.4], [-6.201, 3.588, 10.402], [-9.3, 3.582, 10.397], [-4.65, 6.268, 10.393], [-7.76, 6.276, 10.399], [-10.855, 6.262, 10.398], [0.027, 0.003, 11.649], [-3.096, 0.007, 11.66], [-6.196, -0.011, 11.658], [-1.532, 2.678, 11.641], [-4.654, 2.687, 11.662], [-7.741, 2.699, 11.641], [-3.102, 5.351, 11.645], [-6.214, 5.391, 11.646], [-9.312, 5.368, 11.638], [-3.093, 1.802, 12.904], [-6.202, 1.78, 12.903], [-9.273, 1.797, 12.894], [-4.674, 4.481, 12.88], [-7.763, 4.494, 12.9], [-10.856, 4.455, 12.894], [-6.189, 7.187, 12.869], [-9.298, 7.152, 12.904], [-12.398, 7.136, 12.861], [-9.793, 5.538, 15.502], [-12.634, 8.022, 15.581], [-15.855, 6.326, 15.585], [-15.317, 10.009, 15.482], [-9.197, 8.894, 15.447], [-17.553, 12.412, 15.539], [-11.742, 11.178, 15.479], [-8.06, 5.594, 18.313], [-10.662, 7.959, 18.25], [-14.008, 6.783, 18.314], [-13.388, 10.225, 18.193], [-16.713, 9.089, 18.234], [-15.962, 12.562, 18.275], [-10.013, 11.417, 18.206], [-11.025, 6.249, 21.14], [-13.685, 8.552, 21.14], [-17.009, 7.401, 21.14], [-16.344, 10.856, 21.14], [-10.36, 9.704, 21.14], [-19.004, 13.159, 21.14], [-13.02, 12.007, 21.14], [-9.031, 5.865, 23.899], [-11.69, 8.168, 23.899], [-15.015, 7.017, 23.899], [-14.35, 10.472, 23.899], [-17.674, 9.32, 23.899], [-17.009, 12.775, 23.899], [-11.025, 11.623, 23.899]]}, "structure_relaxed_by_DFT": {"cell_angstrom": [[-4.654, 8.061, 0.0], [-9.308, 0.0, 0.0], [0.0, 0.0, 29.399]], "elements": ["Ta", "Ta", "Ta", "Ta", "Ta", "Ta", "Ta", "Ta", "Ta", "C", "C", "C", "C", "C", "C", "C", "C", "C", "Ta", "Ta", "Ta", "Ta", "Ta", "Ta", "Ta", "Ta", "Ta", "Ta", "Ta", "Ta", "Ta", "Ta", "Ta", "Ta", "Ta", "Ta", "C", "C", "C", "C", "C", "C", "C", "C", "C", "Ta", "Ta", "Ta", "Ta", "Ta", "Ta", "Ta", "Ta", "Ta", "Tl", "Tl", "Tl", "Tl", "Tl", "Tl", "Tl", "Tl", "Tl", "Tl", "Tl", "Tl", "Tl", "Tl", "Tl", "Tl", "Tl", "Tl", "Tl", "Tl", "Tl", "Tl", "Tl", "Tl", "Tl", "Tl", "Tl", "Tl"], "positions_angstrom": [[-1.55, 0.895, 5.5], [-4.653, 0.895, 5.5], [-7.756, 0.895, 5.5], [-3.101, 3.582, 5.5], [-6.204, 3.582, 5.5], [-9.307, 3.582, 5.5], [-4.653, 6.269, 5.5], [-7.756, 6.269, 5.5], [-10.858, 6.269, 5.5], [-13.962, 8.061, 6.71], [-7.756, 8.061, 6.71], [-10.859, 8.061, 6.71], [-10.859, 2.687, 6.71], [-4.654, 2.687, 6.71], [-7.756, 2.687, 6.71], [-12.411, 5.374, 6.71], [-6.205, 5.374, 6.71], [-9.308, 5.374, 6.71], [-3.103, 1.791, 7.956], [-6.206, 1.791, 7.956], [-9.308, 1.791, 7.956], [-4.654, 4.478, 7.956], [-7.757, 4.478, 7.956], [-10.86, 4.478, 7.956], [-6.206, 7.166, 7.956], [-9.308, 7.166, 7.956], [-12.411, 7.166, 7.956], [-1.549, 0.896, 10.43], [-4.654, 0.892, 10.433], [-7.751, 0.894, 10.425], [-3.107, 3.572, 10.431], [-6.209, 3.58, 10.431], [-9.31, 3.578, 10.436], [-4.656, 6.266, 10.424], [-7.763, 6.271, 10.425], [-10.863, 6.261, 10.43], [0.017, 0.005, 11.664], [-3.1, 0.002, 11.676], [-6.205, -0.015, 11.674], [-1.546, 2.677, 11.671], [-4.664, 2.686, 11.681], [-7.752, 2.693, 11.667], [-3.109, 5.35, 11.664], [-6.223, 5.382, 11.662], [-9.322, 5.367, 11.662], [-3.104, 1.799, 12.902], [-6.217, 1.773, 12.894], [-9.284, 1.795, 12.908], [-4.685, 4.487, 12.89], [-7.776, 4.491, 12.904], [-10.87, 4.456, 12.913], [-6.189, 7.178, 12.876], [-9.3, 7.148, 12.896], [-12.409, 7.135, 12.882], [-9.812, 5.621, 15.419], [-12.833, 8.169, 15.487], [-15.923, 6.281, 15.497], [-15.458, 9.96, 15.41], [-9.291, 8.951, 15.368], [-17.474, 12.559, 15.47], [-11.706, 11.198, 15.407], [-8.033, 5.568, 18.175], [-10.69, 7.941, 18.073], [-14.034, 6.8, 18.215], [-13.43, 10.247, 18.058], [-16.747, 9.074, 18.147], [-15.902, 12.556, 18.176], [-9.934, 11.42, 18.077], [-10.994, 6.254, 20.882], [-13.654, 8.558, 20.882], [-16.978, 7.406, 20.882], [-16.313, 10.861, 20.882], [-10.329, 9.709, 20.882], [-18.973, 13.164, 20.882], [-12.989, 12.012, 20.882], [-8.999, 5.87, 23.64], [-11.659, 8.174, 23.64], [-14.983, 7.022, 23.64], [-14.318, 10.477, 23.64], [-17.643, 9.325, 23.64], [-16.978, 12.78, 23.64], [-10.994, 11.629, 23.64]]}, "work_of_adhesion_is_capped": "The calculated work to part is larger than the metal's own work of cohesion, so the work of adhesion is the latter. The work to part is the interface's, and a margin of under about 0.1 J/m² doesn't settle which would break first.", "run_times": ["search of a film's placings with PET-MAD (82 atoms): 48 s on 16 vCPUs (AMD EPYC).", "r²SCAN+rVV10 relaxation of a slab, 5 runs (28 to 82 atoms): 54 to 223 s each on 16 vCPUs (AMD EPYC, Intel Xeon)."]}